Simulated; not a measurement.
{"material": "amorphous Si₂₇Se₇₃", "family": "selector and phase-change alloys", "design": {"base": "Se", "second": "Si", "second_percent": 27, "third": null, "third_percent": 0, "fourth": null, "fourth_percent": 0}, "nominal_atomic_percent": {"Se": 73.0, "Si": 27.0}, "method": "One cell of this glass, which learned potentials quenched from the melt and DFT then relaxed. One cell's values scatter about the glass's. The melts were cooled under a load, which was chosen to bring six trial glasses near their measured densities. So fast a quench leaves more disorder than a real glass has, and the composition may really crystallise or unmix. VASP then calculated the cells in r²SCAN+rVV10 at one k-point, without spin. A cell counts as relaxed if no force is over 0.15 eV/Å. A learned potential proposes how the ions follow a strain or a field, and directions in which it slides are pinned. That can leave one cell's modulus a fifth too high. The moduli are Voigt's averages, an upper bound. Neighbours are counted within 0.4 Å of the sum of their covalent radii but not across four-membered rings, and their means are over the atoms. The mean bond length averages each kind of bond's median. The formation energy is from the elements' crystals and molecules, whose runs had their own cutoff and k-meshes, with no correction. The electrons' responses are plain r²SCAN's. The spectrum is of independent electrons on a finer mesh, with the empty bands raised by HSE06's shift. Tauc's line is fitted where α is 100,000 to 400,000 per cm. The index is at 1550 nm, from that spectrum alone. The index leaves out the defects' absorption, below the Tauc gap or under 0.25 eV in r²SCAN. A nearly gapless cell's index can be a fifth from the others'.", "check_against_measurements": {"summary": "Against measurements on chalcogenide films and glasses, this method's mean error, and its root-mean-square error in a change, were: density 3% low and 4% (32 cases, and 1 with no value); Young's modulus 14% low and 20% (32 cases); index 7% high and 11% (18 cases); dielectric constant κ 4% high and 24% (8 cases, and 2 with no value); Tauc gap 22% low and 29% (27 cases). Over amorphous materials of all sorts, they were 1% high and 2% for 50 bond lengths, and 1% high and 13% for 53 coordination numbers. Between like materials the Tauc gap did no better than predicting no change. There were too few cases to judge dielectric constant κ. No formation energy or thermal conductivity was compared.", "properties": {"density": {"bar": "met", "least_change_taken_as_resolved": "10%"}, "Young's modulus": {"bar": "missed, with an error in a change of 20%, against a bar of 13% and 44% for predicting no change", "least_change_taken_as_resolved": "22%"}, "refractive index": {"bar": "missed, with an error in a change of 11%, against a bar of 3.5% and 22% for predicting no change", "least_change_taken_as_resolved": "13%"}, "mean bond length": {"bar": "missed, with an error in a change of 2.7% among films, against a bar of 2% and 22% for predicting no change", "least_change_taken_as_resolved": "4%"}, "mean coordination number": {"bar": "missed, with an error in a change of 13% (15% among films), against a bar of 10% and 69% for predicting no change", "least_change_taken_as_resolved": "17%"}}, "failed": {"Tauc gap, between like materials": "an error in a change of 29%, against a bar of 9% and 24% for predicting no change"}}, "atoms_in_the_cell": {"Se": 73, "Si": 27}, "density_g_per_cm3": 3.391, "youngs_modulus_gpa": 9.915, "mean_coordination": 2.54, "mean_bond_length_angstrom": 2.301, "formation_energy_ev_per_atom": -0.325, "static_dielectric_constant": 5.573, "refractive_index": 2.126, "tauc_gap_ev": 2.262, "bulk_modulus_gpa": 8.105, "shear_modulus_gpa": 3.825, "electronic_dielectric_constant": 4.58, "hse06_gap_between_levels_at_gamma_ev": 2.336, "failures": [], "structure_from_the_learned_potential": {"cubic_cell_side_angstrom": 14.746, "positions_angstrom": {"Se": [[12.191, 2.442, 8.515], [13.236, 3.887, 5.099], [6.662, 4.777, 9.056], [1.339, 0.96, 2.439], [10.872, 1.524, 6.756], [5.6, 9.565, 11.043], [10.272, 12.289, 7.56], [8.647, 12.267, 2.266], [5.527, 12.268, 8.397], [6.976, 3.464, 12.935], [13.54, 7.284, 12.86], [12.185, 13.189, 8.623], [5.687, 10.65, 2.359], [8.583, 9.221, 8.734], [8.676, 8.628, 3.519], [4.572, 2.324, 0.441], [13.392, 10.431, 10.953], [5.367, 13.213, 12.105], [4.224, 3.359, 7.392], [3.127, 11.316, 4.657], [7.523, 11.103, 5.709], [13.695, 10.869, 13.256], [0.732, 8.711, 6.171], [7.392, 10.664, 14.162], [10.607, 1.895, 3.151], [10.666, 10.019, 8.091], [0.455, 6.079, 9.447], [3.805, 7.083, 8.519], [10.646, 2.252, 13.823], [0.154, 6.428, 3.112], [13.151, 3.868, 11.538], [2.688, 0.372, 9.817], [5.218, 14.131, 2.735], [5.147, 8.128, 5.131], [2.676, 8.421, 2.295], [14.414, 0.764, 13.902], [14.17, 1.239, 8.55], [10.022, 5.795, 13.071], [10.289, 9.355, 12.472], [7.684, 14.471, 5.849], [14.197, 1.751, 1.255], [8.08, 7.596, 7.102], [7.172, 6.407, 10.699], [2.587, 5.317, 0.309], [11.394, 9.856, 1.15], [6.839, 0.646, 9.311], [4.798, 5.298, 3.013], [2.953, 0.773, 12.152], [2.597, 7.682, 12.15], [13.962, 11.81, 8.083], [1.031, 2.685, 7.557], [6.452, 2.465, 3.812], [3.568, 10.664, 14.149], [2.225, 2.891, 3.413], [2.175, 11.178, 10.968], [1.173, 2.151, 12.733], [3.27, 3.963, 10.721], [1.885, 9.775, 9.086], [8.365, 12.042, 10.849], [9.652, 3.545, 10.39], [11.876, 13.512, 0.938], [10.543, 12.87, 13.823], [11.213, 11.426, 4.38], [8.212, 4.407, 1.35], [7.853, 0.735, 0.597], [11.713, 7.132, 9.841], [4.251, 0.158, 6.228], [11.723, 5.255, 1.803], [0.301, 12.647, 6.11], [12.098, 7.57, 4.846], [9.606, 4.766, 4.857], [5.686, 7.494, 0.095], [14.483, 10.227, 3.205]], "Si": [[11.124, 3.035, 5.075], [11.47, 10.769, 13.816], [6.548, 13.304, 10.163], [10.883, 11.84, 2.16], [4.414, 4.954, 9.019], [12.839, 5.695, 3.747], [6.62, 11.295, 12.137], [9.997, 4.056, 2.711], [3.977, 6.739, 1.443], [8.493, 2.77, 14.503], [6.071, 14.264, 7.462], [14.203, 8.234, 4.31], [13.441, 6.088, 10.948], [2.789, 2.529, 9.002], [4.156, 9.544, 3.61], [2.075, 7.621, 9.947], [7.314, 8.862, 5.336], [10.957, 3.895, 12.221], [8.386, 4.84, 11.784], [0.964, 10.691, 5.078], [3.536, 3.842, 1.79], [5.874, 0.423, 4.643], [3.567, 9.757, 12.064], [5.476, 9.752, 0.285], [9.008, 10.853, 4.005], [6.042, 1.335, 1.871], [12.203, 8.578, 11.515]]}}, "structure_relaxed_by_dft": {"cubic_cell_side_angstrom": 14.728, "positions_angstrom": {"Se": [[12.215, 2.72, 8.751], [13.165, 3.917, 5.317], [6.701, 4.796, 8.887], [1.293, 0.846, 2.452], [10.69, 1.834, 7.126], [5.586, 9.502, 10.945], [10.238, 12.379, 7.465], [8.61, 12.281, 2.211], [5.506, 12.185, 8.397], [6.906, 3.583, 13.012], [13.794, 7.814, 12.526], [12.226, 13.426, 8.213], [5.715, 10.541, 2.293], [8.678, 9.255, 8.714], [8.79, 8.657, 3.457], [4.538, 2.215, 0.452], [12.921, 10.989, 10.768], [5.283, 13.079, 12.121], [4.202, 3.251, 7.255], [3.26, 11.134, 4.72], [7.553, 11.069, 5.676], [13.545, 11.169, 13.054], [0.68, 8.721, 6.208], [7.406, 10.471, 14.085], [10.539, 1.866, 3.412], [10.759, 10.159, 8.155], [0.456, 5.811, 9.496], [3.709, 6.968, 8.363], [10.627, 2.392, 13.9], [0.239, 6.28, 3.277], [13.103, 4.156, 11.822], [2.645, 0.309, 9.849], [5.291, 14.013, 2.723], [5.323, 7.978, 5.071], [2.72, 8.28, 2.342], [14.375, 0.806, 13.843], [14.1, 1.382, 8.848], [9.874, 5.972, 13.1], [10.256, 9.375, 12.431], [7.689, 14.434, 5.901], [14.179, 1.716, 1.236], [8.311, 7.617, 7.067], [7.086, 6.413, 10.574], [2.552, 5.196, 0.343], [11.437, 9.965, 1.068], [6.742, 0.608, 9.336], [4.785, 5.148, 3.043], [2.955, 0.807, 12.14], [2.82, 7.359, 12.046], [14.043, 12.034, 7.899], [1.029, 2.53, 7.563], [6.449, 2.393, 3.819], [3.568, 10.424, 14.115], [2.182, 2.768, 3.443], [1.985, 10.869, 11.123], [1.178, 2.213, 12.69], [3.424, 3.855, 10.634], [1.513, 9.543, 9.225], [8.336, 12.022, 10.852], [9.62, 3.612, 10.485], [11.734, 13.66, 0.848], [10.33, 12.95, 13.78], [11.24, 11.534, 4.309], [8.217, 4.41, 1.462], [7.866, 0.76, 0.574], [11.715, 7.24, 9.748], [4.23, 0.044, 6.183], [11.809, 5.086, 1.871], [0.502, 12.662, 5.903], [12.081, 7.57, 4.78], [9.569, 4.867, 4.894], [5.704, 7.311, 0.115], [14.57, 10.11, 3.134]], "Si": [[11.034, 3.117, 5.279], [11.369, 10.898, 13.725], [6.481, 13.243, 10.179], [10.859, 11.931, 2.089], [4.438, 4.864, 8.859], [12.856, 5.631, 3.828], [6.598, 11.201, 12.105], [10.01, 4.016, 2.806], [3.982, 6.589, 1.468], [8.455, 2.841, 14.54], [6.033, 14.187, 7.467], [14.221, 8.174, 4.318], [13.434, 6.268, 10.911], [2.834, 2.422, 8.938], [4.255, 9.394, 3.595], [2.053, 7.4, 9.904], [7.449, 8.824, 5.292], [10.879, 4.077, 12.334], [8.297, 4.932, 11.798], [1.05, 10.621, 5.011], [3.499, 3.71, 1.823], [5.89, 0.346, 4.645], [3.57, 9.526, 12.023], [5.502, 9.575, 0.261], [9.046, 10.894, 3.955], [6.045, 1.266, 1.873], [12.177, 8.874, 11.291]]}}, "run_times": ["melt and quench on a learned NEP in LAMMPS, and an anneal on PET-MAD-S 1.6, 6 runs (100 atoms): 816 to 868 s each on 4 vCPUs (AMD EPYC).", "r²SCAN+rVV10 relaxation in VASP, 6 runs (100 atoms): 466 to 1,747 s each on 16 vCPUs (AMD EPYC).", "r²SCAN response to a field in VASP, 4 runs (100 atoms): 1,886 to 2,504 s each on 16 vCPUs (AMD EPYC).", "r²SCAN+rVV10 force constants in VASP, 4 runs (100 atoms): 440 to 682 s each on 16 vCPUs (AMD EPYC, Intel Xeon).", "r²SCAN+rVV10 elastic constants in VASP, 6 runs (100 atoms): 993 to 2,201 s each on 16 vCPUs (AMD EPYC, Intel Xeon).", "HSE06 levels in VASP, 4 runs (100 atoms): 145 to 238 s each on 16 vCPUs (AMD EPYC, Intel Xeon).", "r²SCAN optical spectrum in VASP, 4 runs (100 atoms): 355 to 751 s each on 16 vCPUs (AMD EPYC, Intel Xeon)."]}